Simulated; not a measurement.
{"formula": "C5H5NO3S", "space_group": "P2_1/c", "property": "effective masses", "method": {"name": "r²SCAN+rVV10 without spin–orbit coupling or phonons, as the bare bands' conductivity masses, averaged over each edge's carriers at 300 K", "program": "The DFT code and BoltzTraP2 26.3.1"}, "notes": ["A carrier's mass is the harmonic mean over directions.", "The distance to the next band is the least at one k-point, among the states within 0.1 eV of the edge.", "Values are capped at 50 mₑ. A heavier mass is only rough, and the interpolation's noise can make it far too light.", "Coordinates of k are in the reciprocal axes of the conventional cell.", "The remaining notes are on the crystal's structure and ground state.", "In a crystal of molecules, the gap in r²SCAN+rVV10 was typically 35 to 45% narrower than by G₀W₀ in our tests."], "caution": "Some of these results are doubtful; see the notes after them.", "structure": {"cell": {"a": 5.187, "b": 15.159, "c": 7.742, "beta": 112}, "sites": [["C", "4e", 0.0746, 0.1241, 0.4239], ["C", "4e", 0.1709, 0.6655, 0.186], ["C", "4e", 0.1556, 0.0861, 0.1508], ["C", "4e", 0.2464, 0.6659, 0.3761], ["C", "4e", 0.2424, 0.0847, 0.3423], ["H", "4e", 0.1366, 0.6263, 0.5954], ["H", "4e", 0.3058, 0.6966, 0.1266], ["H", "4e", 0.272, 0.0559, 0.0758], ["H", "4e", 0.4339, 0.6966, 0.4714], ["H", "4e", 0.4375, 0.0537, 0.4238], ["O", "4e", 0.0985, 0.6226, 0.8073], ["O", "4e", 0.3131, 0.2102, 0.7272], ["O", "4e", 0.3449, 0.0493, 0.7461], ["N", "4e", 0.0841, 0.6256, 0.4519], ["S", "4e", 0.1703, 0.1259, 0.6706]], "relaxed_in": "r²SCAN+rVV10", "starting_structure": "a measured one from the Crystallography Open Database"}, "values": {"electron_mass_mₑ": 2.3, "electron_masses_by_direction_mₑ": {"at 6° from a": 1.1, "at 6° from the normal to the ab plane": 3.0, "along b": "over 50"}, "electron_density_of_states_mass_mₑ": 4.4, "effective_density_of_conduction_states_at_300_K_per_cm3": 2.3e+20, "conduction_bottom_at": "zone-boundary point k = (0.5, 0, −0.5)", "distance_to_the_next_conduction_band_eV": 0.0, "hole_mass_mₑ": 12, "hole_masses_by_direction_mₑ": {"along a": 4.3, "along b": "over 50", "normal to the ab plane": "over 50"}, "hole_density_of_states_mass_mₑ": 17, "effective_density_of_valence_states_at_300_K_per_cm3": 1.7e+21, "valence_top_at": "zone-boundary point k = (0.5, 0, 0)", "distance_to_the_next_valence_band_eV": 0.0}, "ground_state": {"method": "r²SCAN+rVV10", "program": "dft", "energy_above_hull_meV_per_atom": 229, "magnetic_order": "none"}, "notes_on_the_results": {"notes": ["Electrons, whose edge lies at the zone-boundary point k = (0.5, 0, −0.5): 1.05 mₑ at 6° from a, 2.95 at 6° from the normal to the ab plane and 110 along b, with a harmonic mean of 2.30. Their density-of-states mass, with all bands and valleys, is 4.38 mₑ. Two bands meet at the edge, to within 5 meV.", "Holes, whose edge lies at the zone-boundary point k = (0.5, 0, 0): 4.27 mₑ along a, 72 along b and 530 normal to the ab plane, with a harmonic mean of 12.0. Their density-of-states mass, with all bands and valleys, is 16.9 mₑ. At the edge's own wavevector, the next band lies 0.02 eV lower. Among the states within 0.1 eV of the edge, that vertical distance falls to zero.", "The remaining notes are on the crystal's structure and ground state.", "Its volume ends 8% smaller than in the measured structure from which it began. The calculation leaves out thermal and zero-point expansion."], "on_the_method": {"known_error": "We have no test on crystals of molecules or on bands as narrow as its holes', whose masses depend strongly on the functional, and whose real carriers often hop as small polarons."}}, "run_times": {"this_property": ["r²SCAN+rVV10 single point with band energies, 6 runs (60 atoms, 20 k-points): from 22 s (bands at 1 k-point) to 2.9 min (bands at 320 k-points) on 16 vCPUs (Intel Xeon), summing to 7.8 min.", "BoltzTraP2, band interpolation and Boltzmann transport (60 atoms, 8 bands, 312 irreducible k-points): 3 s on 4 vCPUs (AMD EPYC).", "Together these used 2.1 vCPU-hours."]}}